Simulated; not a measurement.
{"formula": "Mg3In4Sn", "space_group": "C2/m", "property": "electric field gradients and quadrupole couplings", "method": {"name": "r²SCAN", "program": "dft", "known_error": "In our tests on 74 crystals, 83 quadrupole couplings of various elements lay typically 10% from the measured ones, and within 25% four times in five, though small ones can be far off."}, "notes": ["The gradients are for atoms at rest. Vzz is the tensor's principal value of largest size. A coupling is the size of eQVzz/h, for the isotope's tabulated quadrupole moment Q (Stone, IAEA, INDC(NDS)-0833, 2021). A site's number counts its element's sites in the structure's order.", "Spin–orbit coupling is left out, which can move the gradients at and beside In and Sn. In our tests it moved some heavy elements' by next to nothing, and Bi's in Bi₂Se₃ by over half."], "caution": "Some of these results are doubtful; see the notes after them.", "structure": {"cell": {"a": 25.968, "b": 3.227, "c": 4.861, "beta": 98.39}, "sites": [["Mg", "2a", 0, 0, 0], ["Mg", "4i", 0.2128, 0, 0.2265], ["In", "4i", 0.3296, 0, 0.3054], ["In", "4i", 0.3996, 0, 0.8586], ["Sn", "2d", 0, 0.5, 0.5]], "relaxed_in": "r²SCAN", "starting_structure": "a calculated one from the Alexandria database"}, "values": {"sites": {"Mg1": {"Vzz_1e21_V_per_m2": 0.46, "asymmetry": 0.77, "isotope": "25Mg", "quadrupole_coupling_size_MHz": 2.22, "highest_NQR_line_MHz": 0.61}, "Mg2": {"Vzz_1e21_V_per_m2": -0.15, "asymmetry": 0.75, "isotope": "25Mg", "quadrupole_coupling_size_MHz": 0.708, "highest_NQR_line_MHz": 0.195}, "In1": {"Vzz_1e21_V_per_m2": -6.97, "asymmetry": 0.78, "Vzz_axis": "at 84° to its shortest bond (to Mg)", "isotope": "115In", "quadrupole_coupling_size_MHz": 130, "highest_NQR_line_MHz": 20.6}, "In2": {"Vzz_1e21_V_per_m2": 3.21, "asymmetry": 0.93, "Vzz_axis": "along c", "isotope": "115In", "quadrupole_coupling_size_MHz": 59.9, "highest_NQR_line_MHz": 9.25}, "Sn": {"Vzz_1e21_V_per_m2": -18.3, "asymmetry": 0.84}}}, "ground_state": {"method": "r²SCAN", "program": "dft", "energy_above_hull_meV_per_atom": 112, "magnetic_order": "none"}, "notes_on_the_results": {"notes": ["At In1, a coarser mesh of k-points changes the gradient by 7%.", "At In2, a coarser mesh of k-points changes the gradient by 5%.", "By Löwdin's projections, In1's p orbital along the axis of Vzz holds 0.97 electrons, and the two across it 0.81 each on average; In2's p orbital along the axis of Vzz holds 0.62 electrons, and the two across it 0.78 each on average. These counts move charge from anions to cations, so they compare only between sites with like neighbours, and to about 0.03 electron. In our tests an imbalance of under 0.2 electron followed the gradient poorly.", "At Mg1, Mg2 and Sn, a coarser mesh of k-points may change the gradient by up to a quarter, or by 0.04 × 10²¹ V/m² where it is small.", "Where the asymmetry is near 1, Vzz's sign and axis say little.", "The remaining notes are on the crystal's structure and ground state.", "Another structure of this formula, one from Alexandria in space group C2/m too but with its atoms arranged differently, lies 49 meV per atom below the crystal."]}, "run_times": {"this_property": ["r²SCAN single point with electric field gradients, 2 runs (8 atoms): 28 s (1,120 k-points) and 54 s (2,250 k-points) on 16 vCPUs (Intel Xeon).", "r²SCAN single point (8 atoms, 450 k-points): 11 s on 16 vCPUs (Intel Xeon).", "Together these used 25 vCPU-minutes."]}}